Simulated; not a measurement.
{"formula": "UMo5O16", "space_group": "P2", "property": "a calculation that gave no result", "of": {"calculation": "a slab", "settings": {"faces": 3, "most_electrons": 3000, "hybrid_electrons": 1650, "states": true, "thickness": 12, "hybrid": true}, "face": "(0 1 1)"}, "method": {"name": "a slab, for the crystal as relaxed in r²SCAN+U (U = 1 eV on uranium and 2.7 eV on Mo)", "program": "dft"}, "notes": ["The remaining notes are on the crystal's structure and ground state.", "The ground state's moments on uranium are the spins alone, without the orbital moments that spin–orbit coupling brings. The real moments on uranium, and their order, may be quite different, or they may vanish.", "The gap in r²SCAN+U may be too narrow, but a U on Mo or W can also open a gap in a crystal that is really a metal.", "r²SCAN+U can choose the wrong magnetic order, or give one to a crystal that really has none."], "structure": {"cell": {"a": 7.201, "b": 4.122, "c": 9.889, "beta": 91.48}, "sites": [["U", "1a", 0, 0.002, 0], ["Mo", "1c", 0.5, 0.1079, 0], ["Mo", "2e", 0.2541, 0.1007, 0.3224], ["Mo", "2e", 0.2431, 0.9016, 0.6857], ["O", "1a", 0, 0.5019, 0], ["O", "1c", 0.5, 0.52, 0], ["O", "2e", 0.0062, 1.0015, 0.2472], ["O", "2e", 0.1905, 1.0106, 0.4948], ["O", "2e", 0.2525, 0.5141, 0.3173], ["O", "2e", 0.2407, 0.4908, 0.6813], ["O", "2e", 0.2876, 0.0204, 0.1213], ["O", "2e", 0.2873, -0.0001, 0.8774], ["O", "2e", 0.501, 0.0124, 0.3463]], "relaxed_in": "r²SCAN+U (U = 1 eV on uranium and 2.7 eV on Mo)", "starting_structure": "a measured one from the Crystallography Open Database"}, "ground_state": {"method": "r²SCAN+U", "program": "dft", "energy_above_hull_meV_per_atom": 0, "magnetic_order": "antiferromagnetic"}, "notes_on_the_results": {"notes": ["The slab of (0 1 1) gave no values. A run needed more time or memory than it was given."]}, "run_times": {"this_calculation": ["The learned potential PET-OMat, first guess at the structure, which DFT may not use (44 atoms): 11 s on 4 vCPUs (AMD EPYC).", "The learned potential PET-OMat, screening and relaxations of candidate slabs, 4 runs: from 2.1 min (at most 96 atoms, 1 face) to 13 min (at most 200 atoms, 8 faces) on 16 vCPUs (Intel Xeon), summing to 26 min.", "r²SCAN+U single point, with its SCF unconverged, 2 runs (6 k-points, spin-polarised, cell with vacuum): 74 min (132 atoms) and 4.0 h (220 atoms) on 32 vCPUs (Intel Xeon).", "r²SCAN+U single point, out of memory, 3 runs (spin-polarised, cell with vacuum): from 17 s (220 atoms, 24 k-points) to 70 s (132 atoms, 48 k-points) on 32 vCPUs (Intel Xeon), summing to 2.0 min.", "r²SCAN+U single point, 2 runs (6 k-points, spin-polarised, cell with vacuum): 3.6 h (220 atoms) and 19 h (132 atoms) on 32 vCPUs (Intel Xeon).", "r²SCAN+U single point, 4 runs (spin-polarised): from 64 s (44 atoms, 24 k-points) to 15 min (88 atoms, 9 k-points, cell with vacuum) on 16 vCPUs (Intel Xeon), summing to 19 min.", "r²SCAN+U relaxation in a fixed cell, 2 runs (spin-polarised): 41 min (44 atoms, 3×3×3 k-mesh, 12 steps) and 2.2 h (88 atoms, 6 k-points, cell with vacuum, 25 steps) on 16 vCPUs (Intel Xeon).", "r²SCAN+U single point with band energies (44 atoms, 15 k-points, bands at 1 k-point, spin-polarised): 47 s on 16 vCPUs (Intel Xeon).", "HSE06 single point with band energies, 2 runs (44 atoms, 15 k-points, bands at 4 k-points, spin-polarised): 10 to 19 min each on 32 vCPUs (Intel Xeon).", "PBEsol+U single point, 2 runs (44 atoms, 6 k-points, spin-polarised): 39 to 67 s each on 4 vCPUs (AMD EPYC).", "PBEsol+U search for the lowest filling of the orbitals (44 atoms, 6 k-points, spin-polarised, light settings): 14 min on 4 vCPUs (AMD EPYC).", "Together these used 968 vCPU-hours."]}}